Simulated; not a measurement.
{"formula": "KCaZnF6", "space_group": "Imma", "property": "orbital make-up of the electronic states", "method": {"name": "r²SCAN, with Löwdin's projections of the states", "program": "our DFT code", "known_error": "In our tests on 61 crystals, our DFT code and VASP agreed within 0.05 eV on a centre and 1 point on a share nine times in ten, but another choice of orbitals often changes a share by 10 to 60% of itself, and typically moves a centre by 0.1 eV, or by 0.3 for an early metal's d and 0.7 for a metal's p."}, "notes": ["Our DFT code projects the states on free atoms' orbitals, made orthogonal by Löwdin's method, and our own script averages over energy, so counts and shares are approximate.", "A shell's centre is the mean energy of the middle 80% of its filled states, over all its element's atoms, and its marks are the means around their 10% and 90% points. Its count includes its share of the bonds, so a formally empty shell has one too.", "What a shell has below the lowest energy that is counted, as in the 2s bands of N, O and F, is left out, so its count can be short.", "In our tests against measurement (in arXiv:1505.05245 and arXiv:2007.11150), r²SCAN put the d states of Zn and Cd 1.6 to 3.2 eV too high.", "Energies are from the valence-band top, and states are counted down to −12 eV, or −17 for K 3p and Zn 3d. A shell may have gaps between its marks, so its centre is a mean and needn't be a level. Weight in a distant band can pull a mark far out, and the centre too.", "The shares of the highest filled and the lowest empty state are means over any states that are degenerate with them. Those within 0.3 eV can differ, since a flatter band nearby can outweigh that state.", "The rest of the states lies in shells that aren't named, such as most elements' outer s, or in no orbital, as between the atoms. Most metals' empty p shells aren't projected on, so their neighbours' counts and shares take in part of that weight.", "The empty d shell of Ca is projected on for the shares, and not for the counts.", "The d shell of Ca is wide enough to take in part of the neighbours' states, so its weight in the filled states can be too high.", "The remaining notes are on the crystal's structure and ground state.", "r²SCAN can choose the wrong magnetic order, or give one to a crystal that really has none."], "caution": "The crystal's structure or ground state is in some doubt; see the notes after the results.", "structure": {"cell": {"a": 7.275, "b": 7.465, "c": 9.665}, "sites": [["K", "4e", 0, 0.25, 0.6542], ["Ca", "4c", 0.25, 0.25, 0.25], ["Zn", "4a", 0, 0, 0], ["F", "4e", 0, 0.25, 0.0861], ["F", "4e", 0, 0.25, 0.3792], ["F", "16j", 0.1816, 0.0401, 0.8666]], "relaxed_in": "r²SCAN", "starting_structure": "a calculated one from the Alexandria database"}, "values": {"filled_shells": {"K 3p": {"electrons_per_atom": 6.0, "centre_eV": -9.52, "lower_mark_eV": -9.6, "upper_mark_eV": -9.5}, "Zn 3d": {"electrons_per_atom": 9.7, "centre_eV": -4.59, "lower_mark_eV": -5.6, "upper_mark_eV": -1.6}, "F 2p": {"electrons_per_atom": 5.7, "centre_eV": -1.68, "lower_mark_eV": -4.1, "upper_mark_eV": -0.6}}, "shares_within_0.3_eV_of_the_valence_band_top_percent": {"F 2p": 78, "Zn 3d": 21, "the rest": 1}, "shares_within_0.3_eV_of_the_conduction_band_bottom_percent": {"F 2p": 73, "Zn 3d": 26, "the rest": 1}, "shares_of_the_highest_filled_state_percent": {"F 2p": 77, "Zn 3d": 22, "the rest": 1}, "shares_of_the_lowest_empty_state_percent": {"F 2p": 71, "Zn 3d": 27, "Ca 3d": 1, "the rest": 1}}, "ground_state": {"method": "r²SCAN", "program": "our DFT code", "energy_above_hull_meV_per_atom": 43, "magnetic_order": "antiferromagnetic"}, "notes_on_the_results": {"notes": ["The highest energy at which K 3p holds most of the states is −9.43 eV, and the next band begins 3.30 eV above that.", "The remaining notes are on the crystal's structure and ground state.", "Where a spin is spread over several atoms, as here, the gap in r²SCAN was typically about half of HSE06's in our tests."]}, "run_times": {"this_property": ["Our DFT code, r²SCAN single point with density of states, 2 runs (18 atoms, 6×6×6 k-mesh, 11×11×11 k-mesh for the density of states, spin-polarised): 2.5 to 3.0 min each on 16 vCPUs (Intel Xeon).", "Of these, the runs added for the analysis of the shells (methods run: r²SCAN) used 48 vCPU-minutes.", "Of these, the runs added for the analysis of the band edges (methods run: r²SCAN) used 41 vCPU-minutes.", "A calculation may also rest on runs that weren't added for it."]}}